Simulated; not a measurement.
{"formula": "BaPd4Ge4", "space_group": "I4/m", "property": "Bader charges", "method": {"name": "r²SCAN, with Bader's analysis of the density", "program": "our DFT code", "known_error": "In our tests on over 100 crystals, our DFT code's and VASP's mean charges of an element differed by 0.01 e in the median, and by about 0.3 e at most, in perchlorates, where our DFT code's match a calculation with all the electrons."}, "notes": ["A Bader charge is not an oxidation state: in a salt it's usually smaller, and in an alloy it also counts how the atoms share the space.", "Our own script averages the atoms' charges, and gives any maximum of the density on a bond between two like atoms of a non-metal or metalloid to those atoms.", "Electrons between the atoms, as in an electride, count as an atom's unless the density has a maximum there."], "structure": {"cell": {"a": 8.654, "c": 4.809}, "sites": [["Ba", "2a", 0, 0, 0], ["Pd", "8h", 0.1135, 0.382, 0], ["Ge", "8h", 0.1973, 0.659, 0]], "relaxed_in": "r²SCAN", "starting_structure": "a calculated one from the Alexandria database"}, "values": {"mean_charges_e": {"Ba": 1.31, "Pd": -0.47, "Ge": 0.14}, "mean_basin_volumes_Å3": {"Ba": 27.8, "Pd": 19.0, "Ge": 19.1}}, "ground_state": {"method": "r²SCAN", "program": "our DFT code", "energy_above_hull_meV_per_atom": 85, "magnetic_order": "none"}, "run_times": {"this_property": ["Our DFT code, r²SCAN single point with Bader charges (9 atoms, 500 k-points): 55 s on 4 vCPUs (Intel Xeon)."]}}